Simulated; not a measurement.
{"formula": "UVO5", "space_group": "Pbcm", "property": "band gap", "method": {"name": "HSE06, without phonons or spin–orbit coupling", "program": "dft", "known_error": "We have no test on such magnets, and in our tests on four magnetic dioxides of actinides HSE06 missed the measured gap by 0.3 eV on average."}, "notes": ["Whether the gap is direct is judged in the zone of the magnetic cell, which is twice as large as the crystal's primitive cell and folds its bands.", "Spin–orbit coupling, which is left out, splits a partly filled f shell, and may change this gap markedly.", "The remaining notes are on the crystal's structure and ground state.", "The ground state's moments on uranium are the spins alone, without the orbital moments that spin–orbit coupling brings. The real moments on uranium, and their order, may be quite different, or they may vanish.", "r²SCAN+U can choose the wrong magnetic order, or give one to a crystal that really has none."], "caution": "The crystal's structure or ground state is in some doubt; see the notes after the results.", "values": {"band_gap_eV": 2.24, "gap_type": "direct", "least_direct_gap_eV": 2.24, "band_gap_with_spin_orbit_eV": null, "sizes_of_the_largest_moments_within_atomic_spheres_μB": {"U": 0.86}}, "structure": {"cell": {"a": 4.14, "b": 12.382, "c": 7.207}, "sites": [["U", "4d", -0.0139, 0.026, 0.25], ["V", "4c", 0.1173, 0.25, 0], ["O", "4c", 0.4995, 0.25, 0], ["O", "4d", -0.025, 0.7171, 0.25], ["O", "4d", 0.513, 0.526, 0.25], ["O", "8e", -0.0176, 0.6037, 0.541]], "relaxed_in": "r²SCAN+U (U = 1 eV on uranium and 1 eV on V)", "starting_structure": "a measured one from the Crystallography Open Database"}, "ground_state": {"method": "r²SCAN+U", "program": "dft", "energy_above_hull_meV_per_atom": 0, "band_gap_eV": 1.07, "band_gap_with_spin_orbit_eV": 0.95, "magnetic_order": "antiferromagnetic"}, "notes_on_the_results": {"notes": ["HSE06 with spin–orbit coupling isn't set up here for magnets. The change that the coupling makes in r²SCAN+U would leave a gap of 2.12 eV, but what it does to this partly filled shell there needn't hold in HSE06.", "The remaining notes are on the crystal's structure and ground state.", "The ground state's band edges weren't searched for again with spin–orbit coupling, so its gap with that may be too wide."]}, "run_times": {"this_property": ["HSE06 single point with band energies, 2 runs (56 atoms, 12 k-points, bands at 6 k-points, spin-polarised): 16 to 19 min each on 32 vCPUs (AMD EPYC).", "PBEsol+U single point, 2 runs (56 atoms, 4 k-points, spin-polarised): 53 to 69 s each on 4 vCPUs (AMD EPYC).", "PBEsol+U search for the lowest filling of the orbitals (56 atoms, 4 k-points, spin-polarised, light settings): 2.7 min on 16 vCPUs (AMD EPYC).", "Together these used 20 vCPU-hours."]}}